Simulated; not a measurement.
{"material": "amorphous La₀.₇Si₀.₃O₁.₆₅ on GaN", "family": "amorphous insulators on GaN and silicon carbide", "design": {"channel": "GaN", "host": "La", "guest": "Si", "share": 0.3, "nitrogen": 0}, "what": "one cell of amorphous La₀.₇Si₀.₃O₁.₆₅", "formula": "La26O61Si11", "method": "Quenched from the melt with the learned potential PET-MAD, which also gave the vibrations, and relaxed with its cell in r²SCAN (our DFT code). The gap with vibrations is from one snapshot, so its difference from the gap at rest is noisy. A gap is at Γ. It passes over one filled level for every 20 anions, and up to as many empty ones that are spread over fewer than ten atoms. The optical permittivity is from r²SCAN in VASP.", "check_against_measurements": {"summary": "Barriers for holes were compared with 18 photoemission values from three groups, mostly of simple oxides on GaN. A change of insulator within one group's values was 0.63 eV off, against 1.03 eV for predicting no change, but among the metal oxides alone it was hardly better than predicting no change. Barriers for electrons failed the same check (1.6 eV off, no better than no change), and oxynitrides, the interface's own dipole and the other properties are unchecked.", "properties": {"barrier for holes": {"bar": "missed, with an error in a change of 0.63 eV, where 0.5 was allowed and predicting no change gives 1.03", "least_change_taken_as_resolved": "0.65 eV"}}, "failed": {"barrier for electrons": "an error in a change of 1.63 eV, against a bar of 0.50 and 1.60 for predicting no change"}}, "known_limit": "Against 12 measured cases on GaN and SiC, ten of this method's conduction edges were within about 0.8 eV, as often high as low. MgO's was about 3 eV too low, and that of an oxide of Al and Ti 1.5 eV too high. So a change in the barrier for electrons between insulators was no better than predicting none.", "caveats": ["By our own rule, a cell is partly crystallised if its cations' strongest Bragg peak is over half a perfect crystal's. Glassy ones have 0.15 to 0.4 of it, and some lie between.", "The hybrid's gaps of these glasses can miss those of real films by about 2 eV either way. Silica's is 9.9 eV against a measured 8.9 (Afanas'ev and Stesmans, 2000), and MgO's barriers on GaN are 2.3 eV for holes and 0.1 for electrons, against a measured 1.2 and 2.8 (Supardan and colleagues, 2019)."], "quench_ps": 13.8, "partly_crystallised": false, "density_g_cm3": 5.311, "optical_permittivity_zz": 3.603, "gap_ev": {"r2scan": 4.214, "hse06": 5.265, "dielectric_dependent_pbe0": 6.249, "dielectric_dependent_pbe0_with_vibrations": 6.065}, "cations": {"La": {"anions_around": 6.731, "median_bond_angstrom": 2.492}, "Si": {"anions_around": 4.0, "median_bond_angstrom": 1.631}}, "largest_force_left_ev_angstrom": 0.047, "structure_from_learned_potential": {"lattice_angstrom": [[11.505, 0.0, 0.0], [0.0, 11.505, 0.0], [0.0, 0.0, 11.505]], "sites_fractional": [["O", 0.3587, 0.5581, 0.3933], ["O", 0.3672, 0.673, 0.7938], ["O", 0.1806, 0.7214, 0.5878], ["O", 0.451, 0.3538, 0.5389], ["La", 0.0593, 0.5437, 0.5904], ["Si", 0.5491, 0.4277, 0.6105], ["O", 0.1224, 0.6597, 0.9249], ["La", 0.8088, 0.3251, 0.4959], ["La", 0.2573, 0.0036, 0.4463], ["O", 0.7283, 0.6075, 0.7929], ["O", 0.3798, 0.8591, 0.1928], ["La", 0.7284, 0.4894, 0.9773], ["O", 0.5886, 0.7783, 0.8709], ["O", 0.4421, 0.1434, 0.9866], ["O", 0.4417, 0.3535, 0.2432], ["La", 0.4449, 0.7406, 0.0131], ["Si", 0.1185, 0.1814, 0.8249], ["O", 0.0965, 0.9337, 0.5697], ["La", 0.5733, 0.9587, 0.6383], ["Si", 0.7307, 0.7384, 0.2023], ["O", 0.873, 0.0579, 0.8918], ["O", 0.3877, 0.8125, 0.4389], ["La", 0.7403, 0.2441, 0.1922], ["O", 0.2634, 0.0947, 0.6283], ["Si", 0.5315, 0.0727, 0.0685], ["La", 0.2537, 0.3953, 0.3177], ["Si", 0.667, 0.7307, 0.7658], ["O", 0.8992, 0.304, 0.3075], ["La", 0.0622, 0.1993, 0.2327], ["O", 0.5286, 0.9352, 0.0376], ["O", 0.7371, 0.45, 0.1753], ["O", 0.225, 0.8384, 0.9981], ["O", 0.8724, 0.5154, 0.4753], ["La", 0.9202, 0.9886, 0.6903], ["La", 0.544, 0.9118, 0.3112], ["La", 0.6162, 0.2236, 0.8372], ["Si", 0.354, 0.5317, 0.7842], ["O", 0.4703, 0.0294, 0.4712], ["La", 0.9234, 0.689, 0.8539], ["O", 0.4277, 0.1824, 0.7495], ["O", 0.5887, 0.5353, 0.5242], ["Si", 0.7766, 0.0271, 0.4295], ["La", 0.4989, 0.2104, 0.3888], ["La", 0.3889, 0.3371, 0.0442], ["La", 0.9753, 0.8783, 0.2369], ["O", 0.9969, 0.5174, 0.7725], ["O", 0.9561, 0.7433, 0.5471], ["O", 0.2639, 0.507, 0.6776], ["O", 0.3864, 0.9482, 0.7526], ["O", 0.1325, 0.3955, 0.4812], ["O", 0.4855, 0.0904, 0.2014], ["O", 0.7846, 0.1014, 0.5513], ["O", 0.3193, 0.4781, 0.9082], ["O", 0.9039, 0.0113, 0.3719], ["O", 0.0434, 0.2047, 0.9453], ["La", 0.9313, 0.505, 0.2291], ["La", 0.2807, 0.0239, 0.0937], ["O", 0.7456, 0.8772, 0.1814], ["O", 0.1133, 0.8041, 0.3841], ["Si", 0.334, 0.0789, 0.7496], ["O", 0.0245, 0.844, 0.782], ["O", 0.6545, 0.346, 0.6551], ["O", 0.6007, 0.745, 0.6401], ["O", 0.777, 0.8248, 0.76], ["Si", 0.1128, 0.7537, 0.0308], ["O", 0.2243, 0.0817, 0.8503], ["O", 0.6862, 0.0907, 0.3399], ["O", 0.5757, 0.3596, 0.9825], ["O", 0.6875, 0.6804, 0.0818], ["O", 0.0348, 0.1476, 0.72], ["O", 0.9864, 0.8193, 0.028], ["O", 0.1431, 0.0088, 0.2415], ["O", 0.6591, 0.3355, 0.376], ["O", 0.1822, 0.3033, 0.8032], ["O", 0.6626, 0.1135, 0.0416], ["O", 0.714, 0.9019, 0.4671], ["La", 0.4065, 0.6612, 0.5612], ["La", 0.7249, 0.9245, 0.9595], ["O", 0.8509, 0.6975, 0.2688], ["O", 0.2386, 0.2169, 0.1288], ["O", 0.1188, 0.6995, 0.1598], ["O", 0.9239, 0.5322, 0.0201], ["La", 0.5572, 0.5101, 0.2893], ["O", 0.2795, 0.2053, 0.4037], ["La", 0.2839, 0.7125, 0.2808], ["La", 0.7637, 0.6843, 0.4897], ["Si", 0.9051, 0.1684, 0.9713], ["La", 0.2141, 0.8243, 0.7798], ["O", 0.6507, 0.0358, 0.7955], ["O", 0.4214, 0.6018, 0.1492], ["O", 0.6342, 0.7132, 0.3079], ["O", 0.8209, 0.2811, 0.9552], ["La", 0.2645, 0.3003, 0.6071], ["O", 0.9101, 0.1352, 0.1104], ["O", 0.4803, 0.4835, 0.7273], ["Si", 0.0819, 0.8029, 0.5213], ["La", 0.0934, 0.449, 0.9398], ["O", 0.1018, 0.4105, 0.1786]]}, "structure_after_r2scan": {"lattice_angstrom": [[11.647, 0.001, -0.156], [0.001, 11.961, -0.006], [-0.156, -0.006, 10.992]], "sites_fractional": [["O", 0.3596, 0.5846, 0.3846], ["O", 0.363, 0.6579, 0.8032], ["O", 0.1921, 0.7106, 0.5847], ["O", 0.4353, 0.343, 0.5464], ["La", 0.0547, 0.5511, 0.5775], ["Si", 0.5339, 0.4196, 0.614], ["O", 0.128, 0.6497, 0.9362], ["La", 0.7851, 0.3289, 0.4914], ["La", 0.2573, 0.0123, 0.4387], ["O", 0.7217, 0.6099, 0.8059], ["O", 0.3492, 0.9489, 0.2541], ["La", 0.7195, 0.4698, 0.9622], ["O", 0.5876, 0.7964, 0.8355], ["O", 0.4063, 0.0836, 0.0052], ["O", 0.4163, 0.3782, 0.2195], ["La", 0.4685, 0.7336, 0.9925], ["Si", 0.107, 0.1818, 0.8159], ["O", 0.1254, 0.9158, 0.5924], ["La", 0.5401, 0.9342, 0.6344], ["Si", 0.74, 0.746, 0.1895], ["O", 0.8693, 0.0543, 0.8884], ["O", 0.4187, 0.8186, 0.4693], ["La", 0.7252, 0.2329, 0.1801], ["O", 0.2765, 0.1163, 0.6295], ["Si", 0.5242, 0.051, 0.0713], ["La", 0.2429, 0.4623, 0.27], ["Si", 0.6792, 0.7285, 0.7539], ["O", 0.8844, 0.3088, 0.3081], ["La", 0.0716, 0.2254, 0.2512], ["O", 0.5379, 0.9148, 0.0808], ["O", 0.7231, 0.456, 0.1703], ["O", 0.2655, 0.8012, 0.0345], ["O", 0.8618, 0.5248, 0.4665], ["La", 0.9335, 0.9746, 0.682], ["La", 0.5643, 0.9372, 0.3175], ["La", 0.6357, 0.2027, 0.8179], ["Si", 0.344, 0.5215, 0.7899], ["O", 0.4746, 0.0497, 0.4655], ["La", 0.9266, 0.6872, 0.8824], ["O", 0.423, 0.1837, 0.7968], ["O", 0.5706, 0.5167, 0.5177], ["Si", 0.7837, 0.0362, 0.455], ["La", 0.4578, 0.2243, 0.3672], ["La", 0.3844, 0.2904, 0.008], ["La", 0.9657, 0.9046, 0.2528], ["O", 0.9911, 0.5356, 0.7667], ["O", 0.9771, 0.7463, 0.5257], ["O", 0.2534, 0.4991, 0.6778], ["O", 0.3664, 0.9555, 0.7646], ["O", 0.1253, 0.4213, 0.4388], ["O", 0.5306, 0.1155, 0.2021], ["O", 0.7902, 0.1324, 0.5596], ["O", 0.3133, 0.4631, 0.9166], ["O", 0.9119, 0.9812, 0.4453], ["O", 0.0329, 0.2031, 0.9394], ["La", 0.9142, 0.4982, 0.2319], ["La", 0.2353, 0.0199, 0.09], ["O", 0.77, 0.8786, 0.1683], ["O", 0.1397, 0.8234, 0.3764], ["Si", 0.3287, 0.0875, 0.7641], ["O", 0.0298, 0.8442, 0.8083], ["O", 0.6444, 0.349, 0.6624], ["O", 0.6204, 0.7296, 0.6178], ["O", 0.7947, 0.8086, 0.756], ["Si", 0.1505, 0.7218, 0.0601], ["O", 0.2117, 0.091, 0.8545], ["O", 0.7285, 0.0797, 0.3277], ["O", 0.5784, 0.3264, 0.981], ["O", 0.6986, 0.6954, 0.0584], ["O", 0.0305, 0.1401, 0.7032], ["O", 0.0429, 0.8052, 0.0828], ["O", 0.113, 0.0343, 0.2568], ["O", 0.6346, 0.32, 0.3596], ["O", 0.1652, 0.3018, 0.7928], ["O", 0.6423, 0.0941, 0.0104], ["O", 0.7039, 0.9263, 0.4933], ["La", 0.4168, 0.6527, 0.5685], ["La", 0.7229, 0.9243, 0.9469], ["O", 0.8568, 0.6974, 0.2604], ["O", 0.2325, 0.2105, 0.1182], ["O", 0.176, 0.6402, 0.1766], ["O", 0.9088, 0.5242, 0.0116], ["La", 0.5546, 0.5107, 0.2832], ["O", 0.2488, 0.2101, 0.3957], ["La", 0.3222, 0.7545, 0.2806], ["La", 0.7795, 0.7006, 0.4764], ["Si", 0.9019, 0.1617, 0.9729], ["La", 0.2117, 0.8154, 0.784], ["O", 0.6478, 0.0204, 0.7728], ["O", 0.4493, 0.6378, 0.1573], ["O", 0.6458, 0.7321, 0.2996], ["O", 0.8134, 0.2671, 0.951], ["La", 0.2404, 0.3071, 0.5858], ["O", 0.9065, 0.1317, 0.1173], ["O", 0.4712, 0.4807, 0.7333], ["Si", 0.1054, 0.8008, 0.5159], ["La", 0.0856, 0.4432, 0.9344], ["O", 0.0794, 0.4063, 0.151]]}, "run_times": ["r²SCAN and HSE06 on the channel's crystal in our DFT code (4 atoms): 11 s on 16 vCPUs (Intel Xeon).", "melt, quench and vibrations of the glass with PET-MAD, 6 runs (98 atoms): 1,743 to 2,119 s each on 4 vCPUs (AMD EPYC).", "r²SCAN relaxation of the glass in our DFT code, 6 runs (98 atoms): 202 to 848 s each on 16 vCPUs (AMD EPYC, Intel Xeon).", "levels of the glass in our DFT code, once with HSE06 and twice with dielectric-dependent PBE0, 6 runs (98 atoms): 207 to 514 s each on 16 vCPUs (AMD EPYC).", "melt and quench of the insulator on the channel with PET-MAD, 10 runs (283 atoms): 1,240 to 1,668 s each on 16 vCPUs (AMD EPYC).", "r²SCAN relaxation of the stack in our DFT code, 10 runs (373 atoms): 466 to 1,004 s each on 16 vCPUs (AMD EPYC, Intel Xeon)."]}